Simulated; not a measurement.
{"formula": "MnCo2ZnC", "space_group": "P4/mmm", "property": "electric field gradients and quadrupole couplings", "method": {"name": "r²SCAN", "program": "dft", "known_error": "In our tests on 74 crystals, none a known magnet or with a U, 83 quadrupole couplings lay typically 10% from the measured ones, but small ones can be far off, and in four salts with nearly degenerate d orbitals Fe's Mössbauer splittings were mostly 1.6 to 3 times too large."}, "notes": ["The gradients are for atoms at rest. Vzz is the tensor's principal value of largest size. A coupling is the size of eQVzz/h, for the isotope's tabulated quadrupole moment Q (Stone, IAEA, INDC(NDS)-0833, 2021).", "The gradients are those of the magnetic state, whose order, uneven filling of the orbitals or slight distortion can give a site a gradient or an asymmetry that the structure's symmetry forbids. Where it makes a site's atoms differ, the largest is given. An NQR line leaves out the hyperfine field of that order, which would split it.", "The remaining notes are on the crystal's structure and ground state.", "r²SCAN puts the magnetic metals Cr, Fe and Co too low in energy beside many of their compounds, so one that has been made can seem unstable, most of all where that element is among its competing phases.", "r²SCAN can give a metal moments that are too large, or that the real one lacks, and can choose the wrong order."], "caution": "Some of these results are doubtful; see the notes after them.", "structure": {"cell": {"a": 3.76, "c": 3.91}, "sites": [["Mn", "1a", 0, 0, 0], ["Co", "2e", 0, 0.5, 0.5], ["Zn", "1c", 0.5, 0.5, 0], ["C", "1b", 0, 0, 0.5]], "relaxed_in": "r²SCAN", "starting_structure": "a calculated one from the Alexandria database"}, "values": {"sites": {"Mn": {"Vzz_1e21_V_per_m2": -9.43, "asymmetry": 0.0, "isotope": "55Mn", "quadrupole_coupling_size_MHz": 75.2, "highest_NQR_line_MHz": 22.6}, "Co": {"Vzz_1e21_V_per_m2": -7.99, "asymmetry": 0.28, "Vzz_axis": "at right angles to c (towards a neighbouring C)", "isotope": "59Co", "quadrupole_coupling_size_MHz": 81.1, "highest_NQR_line_MHz": 17.2}, "Zn": {"Vzz_1e21_V_per_m2": 0.48, "asymmetry": 0.0, "isotope": "67Zn", "quadrupole_coupling_size_MHz": 1.4, "highest_NQR_line_MHz": 0.42}, "C": {"Vzz_1e21_V_per_m2": 0.1, "asymmetry": 0.0}}}, "ground_state": {"method": "r²SCAN", "program": "dft", "energy_above_hull_meV_per_atom": 131, "magnetic_order": "ferromagnetic"}, "notes_on_the_results": {"notes": ["By Löwdin's projections, Co's d orbitals hold 7.83 electrons, and dxy + dx²−y² − (dxz + dyz)/2 − dz² is +0.19, with z along the axis of Vzz. These counts move charge from anions to cations, so they compare only between sites with like neighbours, and to about 0.03 electron. A positive imbalance makes Vzz more positive, but uneven p orbitals, which aren't counted, often outweigh it.", "At Mn, Zn and C, a coarser mesh of k-points may change the gradient by up to a quarter, or by 0.04 × 10²¹ V/m² where it is small."]}, "run_times": {"this_property": ["r²SCAN single point with electric field gradients (5 atoms, 6,776 k-points, spin-polarised): 35 s on 16 vCPUs (AMD EPYC).", "r²SCAN single point with electric field gradients (5 atoms, 3,168 k-points, spin-polarised): 70 s on 4 vCPUs (AMD EPYC).", "r²SCAN single point (5 atoms, 1,600 k-points, spin-polarised): 52 s on 4 vCPUs (AMD EPYC).", "Together these used 17 vCPU-minutes."]}}